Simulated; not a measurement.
{"subject": "Diffusion of one Cu adatom on Ru(0001) with Zn in a quarter of its top layer", "series": ["Adatoms on Ru(0001) with Zn in a quarter of its top layer, in which the adatom changes", "Cu adatoms on Ru(0001), with a solute in a quarter of its top layer, in which the solute changes"], "substrate": "The cell has Ru₆₀Zn₄ and one adatom, in 10.76 × 10.76 Å at 60°, and is 21.9 Å high. It was cut from the hcp crystal (a = 2.691 Å in PBEsol, and r²SCAN+rVV10's c/a of 1.577), with close-packed rows along x, and its lowest 32 atoms are held. The added element's arrangement is a chosen model, p(2×2), and wasn't compared with others, such as mixed, clustered or misfitted ones. The clean slab was relaxed in each semilocal method, also from one random shake, which found nothing lower by over 0.02 eV. No other reconstruction was tried, whatever the real face does.", "method": {"PBEsol": "Plane-wave PAW in the DFT code, with a cutoff of 420 eV (the middle of a smooth one), 3 × 3 k-points centred on Γ, Gaussian smearing of 0.15 eV extrapolated to zero, and a dipole correction. Sites and saddles were run without spin, unless a test of each found a lower magnetic state. Each site and saddle is converged to 0.03 eV/Å on DFT's own forces, and each saddle's DFT curvature along its path is negative or nearly zero, unless a doubt says otherwise. Forces had an SCF tolerance of 1e-6 eV an atom, which is looser than the default. Each energy had the default, and the program's search for lower electronic states. In a magnetic slab that search keeps the order of the slab's moments.", "r²SCAN+rVV10": "Converged in the same way at its own lattice constant (+0.2%), with a cutoff of 450 eV. Its points began at PBEsol's, and it had no search of its own for other sites or paths.", "RPBE": "Converged in the same way at its own lattice constant (+1.6%), with a cutoff of 420 eV. Its points began at PBEsol's, and it had no search of its own for other sites or paths.", "search": "The learned potential PET-MAD-S v1.6.0, corrected to this case's 12 PBEsol points, proposed the structures. From 9 unlike places it found 2 sites and traced 1 path between sites, and 5 exchanges with one surface atom, of which DFT followed the lowest if it came within about 0.6 eV of the hops. Every energy here is DFT's, but which sites a saddle joins, and the stability of each point in other directions, rest on that corrected potential. An exchange that DFT didn't follow can still end far below the adatom's lowest site.", "left_out": "The energies have no zero-point or thermal part, and no spin–orbit coupling. The cell is neutral, and the surface has no defects but those named."}, "known_errors": ["No measurement on a strained, capped, alloyed or partly covered metal was compared. Against 87 measured barriers on flat faces, mostly of metals, r²SCAN+rVV10's median error is 26% (0.08 eV), more often too high than too low, which misses our mark of 20%. Between cases that share an adatom or a substrate and differ by over 0.1 eV, it has the right order in 169 of 186 pairs, with a mean error of 47% of the mean difference. The measurements have errors too, and those of different laboratories sometimes differ severalfold. On the 67 that all three have, the median errors are 25% in r²SCAN+rVV10, 26% in PBEsol and 19% in RPBE.", "Against 26 measured adsorption energies of metal atoms, nearly all on metals, r²SCAN+rVV10's median error is 26% (0.53 eV; always guessing the measured median gives 15%), and it binds too strongly in 21. That misses our mark of 10%.", "A harder search from other starts, begun on another potential, was made for 24 random cases of this sort. It changed none of 31 barriers by over 0.03 eV, and 2 more had a value in only one of the searches. Rearranged structures are only met by chance, and it met one over 0.1 eV below the usual search's lowest in 1 of those cases. In one its lowest site was 1.6 eV (20%) higher.", "In 15 random cases on flat metals, two more layers with a finer k-mesh and more vacuum changed barriers by a mean of 0.01 eV (2% of their mean size) and at most 0.03 eV, and adsorption energies by a mean of 0.04 eV (1% or less of their mean size) and at most 0.14 eV. In 1 case the larger cell gave no barrier. In one more the two cells' lowest sites were unlike structures, 2.8 eV apart.", "In 11 random cases on flat metals, a wider cell changed barriers by a mean of 0.01 eV (3% of their mean size) and at most 0.07 eV, and adsorption energies by a mean of 0.04 eV (1% of their mean size) and at most 0.11 eV. In one more the two cells' lowest sites were unlike structures, 1.1 eV apart."], "meanings": "An adsorption energy is from the clean slab and the free atom, and is negative where the atom binds. A barrier for hopping is the highest saddle on the lowest route that was found from the adatom's lowest site to a copy of it, less that site's energy. A structure counts as rearranged, and not as a site, if an atom of the slab has left its place, or if the adatom lies over 2 Å below where it would touch the slab from above (by covalent radii).", "doubts": ["Some of these results are doubtful; see the notes after them."], "energies_eV": {"barrier for hopping, in the easiest direction": {"PBEsol": 0.352, "r²SCAN+rVV10": 0.309, "RPBE": 0.326}, "adsorption energy": {"PBEsol": -3.556, "r²SCAN+rVV10": -3.532, "RPBE": -2.757}}, "agreement_between_methods": ["The barrier for hopping spans 0.043 eV among these 3 methods, or 13% of their mean size.", "The adsorption energy spans 0.799 eV among these 3 methods, or 24% of their mean size.", "They agree on the sign of each energy that more than one of them gives."], "rates_per_second": {"about": "At 25, 100, 250 and 400 °C, for crossing one copy of that saddle from the site that its barrier counts from, by transition-state theory with no tunnelling or recrossing. Every method takes PBEsol's prefactors, which treat the adatom alone, on a held slab, as a quantum harmonic oscillator. The prefactors haven't been checked against measurements, and an error of 0.1 eV in a barrier changes a rate 49-fold at 25 °C and 5.6-fold at 400 °C.", "hopping, in the easiest direction": {"prefactor": "1.7e12, 1.7e12, 1.7e12, 1.7e12 (from vibrations of 2.4, 2.5 and 5.8 THz at the site, and 3.4 and 5.8 THz across the saddle)", "PBEsol": "2.0e6, 3.1e7, 7.1e8, 4.0e9", "r²SCAN+rVV10": "1.0e7, 1.2e8, 1.8e9, 8.5e9", "RPBE": "5.4e6, 6.9e7, 1.3e9, 6.3e9", "fastest_over_slowest": "5.3, 3.8, 2.6, 2.1"}}, "routes_in_PBEsol": {"barrier for hopping, in the easiest direction": "Routes of this height span the whole plane. On the corrected potential one of them has 2 moves, of 3.1 and 3.1 Å, and advances by (-2.7, -4.7) Å."}, "sites_and_saddles_in_PBEsol": {"lowest site": {"place": "an fcc hollow (above no atom of the second layer)", "nearest_neighbours_A": "3 Ru at 2.51", "height_over_the_clean_slab's_outermost_atom_A": 1.72, "most_displaced_atom_of_the_slab": "Ru, by 0.05 Å", "adatom's_Bader_charge_e": 0.04, "adatom's_Hirshfeld_moment_muB": 0.0, "change_in_the_work_function_eV": -0.33, "atoms_around_the_adatom_A": "Cu 0.00 0.00 0.00; Ru -1.37 0.80 -1.95; Ru 0.01 -1.59 -1.95; Ru 1.38 0.79 -1.95; Zn -2.67 -1.55 -1.70; Zn 0.01 3.10 -1.71; Zn 2.70 -1.55 -1.71"}, "saddle of the hop": {"energy_over_the_lowest_site_eV": 0.352, "place": "a bridge", "nearest_neighbours_A": "1 Ru at 2.37, 1 Zn at 2.37", "height_over_the_clean_slab's_outermost_atom_A": 1.71, "most_displaced_atom_of_the_slab": "Zn, by 0.16 Å", "adatom's_Bader_charge_e": 0.03, "adatom's_Hirshfeld_moment_muB": 0.0, "change_in_the_work_function_eV": -0.32, "adatom's_rough_share_of_the_motion_along_the_path": 0.97, "atoms_around_the_adatom_A": "Cu 0.00 0.00 0.00; Ru -1.27 0.07 -2.00; Zn 1.57 0.04 -1.78; Ru 0.08 -2.21 -1.92; Ru 0.09 2.31 -1.93; Ru -2.63 -2.31 -1.97; Ru -2.64 2.41 -1.96; Ru 0.10 0.83 -4.04; Ru 2.78 -2.33 -1.96; Ru 2.78 2.43 -1.95"}, "other site 1": {"energy_over_the_lowest_site_eV": 0.005, "place": "an hcp hollow (above an atom of the second layer)", "nearest_neighbours_A": "3 Ru at 2.49", "height_over_the_clean_slab's_outermost_atom_A": 1.66, "most_displaced_atom_of_the_slab": "Ru, by 0.07 Å", "adatom's_Bader_charge_e": 0.05, "adatom's_Hirshfeld_moment_muB": 0.0, "change_in_the_work_function_eV": -0.31, "atoms_around_the_adatom_A": "Cu 0.00 0.00 0.00; Ru 0.00 1.62 -1.89; Ru 1.40 -0.81 -1.89; Ru -1.40 -0.81 -1.89; Zn 2.68 1.55 -1.65; Zn -2.69 1.55 -1.65; Zn 0.00 -3.10 -1.65; Ru 0.00 0.00 -3.95"}}, "clean_surface": {"work_function_eV": {"PBEsol": 5.0, "r²SCAN+rVV10": 4.96, "RPBE": 4.68}, "top_layer's_d_band_centre_from_the_Fermi_level_eV": {"PBEsol": {"Ru": -1.44, "Zn": -6.53}}, "largest_Hirshfeld_moment_of_an_atom_muB": {"PBEsol": 0.0, "r²SCAN+rVV10": 0.6, "RPBE": 0.0}}, "free_atom": {"moment_muB": {"PBEsol": 1.0, "r²SCAN+rVV10": 1.0, "RPBE": 1.0}}, "notes_on_the_results": {"doubts": ["The clean slab is magnetic in r²SCAN+rVV10 (up to 0.60 μB on an atom), but not in PBEsol and RPBE. That magnetism may be an error of the functional, which its values then carry."]}, "run_times": ["r²SCAN+rVV10 relaxation of a bulk metal in the DFT code (2 atoms): 12 s on 8 vCPUs (AMD EPYC).", "r²SCAN+rVV10 relaxation of a clean slab (64 atoms): 942 s on 16 vCPUs (AMD EPYC).", "PBEsol relaxation of a bulk metal in the DFT code (2 atoms): 8 s on 8 vCPUs (AMD EPYC).", "PBEsol relaxation of a clean slab, 2 runs (64 atoms): 66 to 272 s each on 16 vCPUs (AMD EPYC).", "search for sites and paths on the learned potential PET-MAD-S v1.6.0 (65 atoms): 285 s on 8 vCPUs (Intel Xeon).", "PBEsol single points that steer the search in the DFT code, 2 runs (65 atoms): 42 to 358 s each on 16 vCPUs (Intel Xeon).", "search for sites and paths on the learned potential PET-MAD-S v1.6.0, corrected to the DFT points so far, 2 runs (65 atoms): 224 to 419 s each on 8 vCPUs (AMD EPYC).", "PBEsol points that settle a minimum, and its search for lower states, in the DFT code, 2 runs (65 atoms): 204 to 270 s each on 16 vCPUs (AMD EPYC, Intel Xeon).", "PBEsol points that settle a saddle, and its search for lower states, in the DFT code (65 atoms): 267 s on 16 vCPUs (Intel Xeon).", "PBEsol single point of a clean slab, with the search for lower states, in the DFT code (64 atoms): 240 s on 16 vCPUs (AMD EPYC).", "PBEsol states of a free atom in the DFT code (1 atoms): 11 s on 8 vCPUs (AMD EPYC).", "PBEsol single points for the adatom's vibrations in the DFT code, 2 runs (65 atoms): 119 to 237 s each on 16 vCPUs (AMD EPYC, Intel Xeon).", "r²SCAN+rVV10 single point of a clean slab, with the search for lower states, in the DFT code (64 atoms): 481 s on 16 vCPUs (AMD EPYC).", "r²SCAN+rVV10 states of a free atom in the DFT code (1 atoms): 31 s on 8 vCPUs (AMD EPYC).", "r²SCAN+rVV10 points that settle a minimum, and its search for lower states, in the DFT code, 2 runs (65 atoms): 466 to 754 s each on 16 vCPUs (AMD EPYC, Intel Xeon).", "r²SCAN+rVV10 points that settle a saddle, and its search for lower states, in the DFT code (65 atoms): 750 s on 16 vCPUs (Intel Xeon 6975P-C).", "RPBE relaxation of a bulk metal in the DFT code (2 atoms): 8 s on 8 vCPUs (AMD EPYC).", "RPBE relaxation of a clean slab, 2 runs (64 atoms): 70 to 357 s each on 16 vCPUs (AMD EPYC, Intel Xeon).", "RPBE single point of a clean slab, with the search for lower states, in the DFT code (64 atoms): 318 s on 16 vCPUs (AMD EPYC).", "RPBE states of a free atom in the DFT code (1 atoms): 11 s on 8 vCPUs (AMD EPYC).", "RPBE points that settle a minimum, and its search for lower states, in the DFT code, 2 runs (65 atoms): 219 to 222 s each on 16 vCPUs (AMD EPYC).", "RPBE points that settle a saddle, and its search for lower states, in the DFT code (65 atoms): 444 s on 16 vCPUs (Intel Xeon)."]}